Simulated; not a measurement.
{"formula": "NiSn", "space_group": "P6_3/mmc", "property": "electric field gradients and quadrupole couplings", "method": {"name": "r²SCAN", "program": "our DFT code", "known_error": "In our tests on 74 crystals, 83 quadrupole couplings of various elements lay typically 10% from the measured ones, and within 25% four times in five, though small ones can be far off."}, "notes": ["The gradients are for atoms at rest. Vzz is the tensor's principal value of largest size. A coupling is the size of eQVzz/h, for the isotope's tabulated quadrupole moment Q (Stone, IAEA, INDC(NDS)-0833, 2021).", "Spin–orbit coupling is left out, which can move the gradients at and beside Sn. In our tests it moved some heavy elements' by next to nothing, and Bi's in Bi₂Se₃ by over half.", "The gradient at Ni is less sure than the known error says. In our repeats of gradients over 0.3 × 10²¹ V/m² that passed our other checks, our DFT code's and VASP's sizes differed by over a quarter at 17 of 48 sites of Ni and 12 of 44 of Ir, against 4% of all others."], "caution": "Some of these results are doubtful; see the notes after them.", "values": {"sites": {"Ni": {"Vzz_1e21_V_per_m2": -3.09, "asymmetry": 0.0, "Vzz_axis": "along c (towards a neighbouring Ni)", "isotope": "61Ni", "quadrupole_coupling_size_MHz": 12.1, "highest_NQR_line_MHz": 6.06}, "Sn": {"Vzz_1e21_V_per_m2": 9.07, "asymmetry": 0.0}}}, "structure": {"cell": {"a": 3.948, "c": 5.038}, "sites": [["Ni", "2a", 0, 0, 0], ["Sn", "2c", "1/3", "2/3", 0.25]], "relaxed_in": "r²SCAN", "starting_structure": "a calculated one from the Open Quantum Materials Database"}, "ground_state": {"method": "r²SCAN", "program": "our DFT code", "energy_above_hull_meV_per_atom": 0, "magnetic_order": "none"}, "notes_on_the_results": {"notes": ["By Löwdin's projections, Ni's d orbitals hold 8.92 electrons, and dxy + dx²−y² − (dxz + dyz)/2 − dz² is +0.08, with z along the axis of Vzz. These counts move charge from anions to cations, so they compare only between sites with like neighbours, and to about 0.03 electron. A positive imbalance makes Vzz more positive, but uneven p orbitals, which aren't counted, often outweigh it.", "At Sn, a coarser mesh of k-points may change the gradient by up to a quarter, or by 0.04 × 10²¹ V/m² where it is small."]}, "run_times": {"this_property": ["Our DFT code, r²SCAN single point with electric field gradients (4 atoms, 17,248 k-points): 15 s on 16 vCPUs (AMD EPYC).", "Our DFT code, r²SCAN single point with electric field gradients (4 atoms, 7,056 k-points): 20 s on 4 vCPUs (AMD EPYC).", "Our DFT code, r²SCAN single point (4 atoms, 3,757 k-points): 14 s on 4 vCPUs (AMD EPYC).", "Together these used 6.3 vCPU-minutes."]}}